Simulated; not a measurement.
{"formula": "Ti3SBr4Cl3", "space_group": "P3", "property": "relaxed structure and formation energy", "method": {"name": "r²SCAN+U+rVV10 (U = 1.4 eV on Ti)", "program": "dft", "known_error": "On oxides and halides with a U in our tests, it missed measured formation enthalpies by 0.03 eV per atom and volumes by 2% on average. Its competing phases and elements may have used any of our builds. Put on one zero, their energies agreed within 0.13 meV per atom in nine of ten, but about one magnetic run in fifty ended in another state."}, "notes": ["A learned potential took the relaxation's first steps, and DFT finished it. No distortion of lower symmetry was looked for, except any that an order of spins or orbitals brings, so the crystal may be unstable against one.", "The hull is built from a list of measured and predicted phases of these elements, in the same method. Most of those were relaxed by a learned potential and then loosely by DFT, which in a few left the potential's cell as it was.", "The energies of the metals with a U, and of O₂, F₂ and Cl₂, each have a shift that is fitted to measured formation enthalpies.", "A label such as Br1 counts that element's sites, in the structure's order.", "Our list of phases has no other structure of this formula, so none was compared.", "In our tests on five chlorides and bromides, the gap in r²SCAN with a U was up to 1.5 eV too narrow.", "r²SCAN+U+rVV10 can choose the wrong magnetic order, or give one to a crystal that really has none.", "A U can give moments to a compound with one d electron that really has none, as it does the metal SrVO₃, and VO₂, whose ions really pair.", "With a U, an order of the d orbitals can distort a crystal far more than it really does."], "caution": "Some of these results are doubtful; see the notes after them.", "values": {"formation_energy_eV_per_atom": -1.594, "energy_above_hull_meV_per_atom": 16, "band_gap_eV": 1.5, "gap_is_direct": false, "least_direct_gap_eV": 1.56, "density_g_per_cm3": 3.62, "volume_Å3_per_atom": 25.09, "magnetic_order": "ferromagnetic", "kind_of_order_is_decided_in_this_method": false, "net_moment_μB_per_formula_unit": 3.0, "dimensions_of_bonding": 2, "is_polar": true, "nearest_neighbours_Å": {"Ti–Cl": 2.4, "Ti–S": 2.41, "Ti–Br": 2.58}, "neighbours": {"Ti": "2 Cl at 2.40 and 2.47 Å, 1 S at 2.41 Å and 3 Br (1 at 2.58, 1 at 2.62 and 1 at 2.72 Å) [TiCl₂SBr₃ octahedron, angles 85 to 93°]", "S": "3 Ti at 2.41 Å", "Br1": "3 Ti at 2.72 Å", "Br2": "2 Ti at 2.58 and 2.62 Å (97° apart)", "Cl": "2 Ti at 2.40 and 2.47 Å (87° apart)"}, "shortest_distances_of_other_pairs_Å": {"Ti–Ti": 3.36}, "lowest_mixture_of_other_formulas": [{"formula": "TiBr3", "space_group": "P-1", "share_of_atoms": 0.485, "formation_energy_eV_per_atom": -1.432, "structure_is_from": "the Materials Project"}, {"formula": "TiCl3", "space_group": "P-1", "share_of_atoms": 0.364, "formation_energy_eV_per_atom": -1.898, "structure_is_from": "the Materials Project"}, {"formula": "Ti2S3", "space_group": "Cc", "share_of_atoms": 0.151, "formation_energy_eV_per_atom": -1.496, "structure_is_by_analogy": true}], "energy_above_that_mixture_meV_per_atom": 16}, "structure": {"cell": {"a": 7.266, "c": 6.036}, "sites": [["Ti", "3d", 0.1543, 0.3087, 0], ["S", "1a", 0, 0, 0.2374], ["Br", "1b", "1/3", "2/3", 0.7466], ["Br", "3d", 0.0005, 0.4968, 0.2341], ["Cl", "3d", 0.3171, 0.1662, 0.7631]], "relaxed_in": "r²SCAN+U+rVV10 (U = 1.4 eV on Ti)", "before_relaxation": {"source": "a calculated one, made by putting other elements into a structure from the Materials Project or the Crystallography Open Database and relaxing it with the learned potential PET-OMat", "space_group": "P3m1", "cell": {"a": 7.159, "c": 6.571}, "sites": [["Ti", "3d", 0.1444, 0.8556, 0], ["S", "1a", 0, 0, 0.2351], ["Br", "1b", "1/3", "2/3", 0.7753], ["Br", "3d", 0.4999, 0.5001, 0.2121], ["Cl", "3d", 0.8409, 0.1591, 0.7753]]}}, "notes_on_the_results": {"notes": ["Opposed spins lay about as low or lower in the rougher runs, and that order may not have been relaxed in the structure by which parallel spins then gained, so the kind of order isn't decided.", "The crystal's relaxation began in space group P3m1 with 11 atoms in the primitive cell, and didn't keep that symmetry.", "Through its 1 S, 3 Br and 2 Cl, Ti shares edges with 4 Ti.", "The strongest bonds, judged by their lengths, form layers, and the shortest contact between those is Br–Br at 3.74 Å.", "The formation energy is relative to Ti's fitted energy, orthorhombic S₈, solid Br₂ and Cl₂'s fitted energy.", "Occupations of the d shells' natural orbitals, out of 1 for each spin, with U = 1.4 eV on Ti: Ti, majority 0.94, 0.30, 0.26, 0.14, 0.11 and minority 0.26, 0.22, 0.09 × 2, 0.06.", "The electrons with a U may settle in several states, and this is the lowest that a search found in this cell. The orbitals with a U have less symmetry than the starting structure, and the atoms were free to follow.", "The band gap is indirect, from M to A. Both edges of the gap belong to the majority spin. The least direct gap within one spin lies at M."]}, "run_times": {"relaxation_and_ground_state": ["The learned potential PET-MAD, first guess at the structure, which DFT may not use (11 atoms): 16 s on 4 vCPUs (AMD EPYC).", "r²SCAN+U+rVV10 single point, 9 runs: from 7 s (11 atoms, 36 k-points, light settings) to 22 s (22 atoms, 18 k-points, spin-polarised, light settings) on 4 vCPUs (AMD EPYC), summing to 2.1 min.", "r²SCAN+U+rVV10 single point, 31 runs (spin-polarised): from 6 s (11 atoms, 36 k-points, light settings) to 46 s (22 atoms, 24 k-points, light settings) on 16 vCPUs, summing to 7.8 min.", "r²SCAN+U+rVV10 relaxation, 15 runs (spin-polarised): from 12 s (11 atoms, 150 k-points, 2 steps) to 12 min (44 atoms, 12 k-points, 21 steps) on 16 vCPUs, summing to 24 min.", "r²SCAN+U+rVV10 search for the lowest filling of the orbitals, 2 runs (spin-polarised, light settings): 2.3 min (11 atoms, 8 k-points) and 5.4 min (22 atoms, 6 k-points) on 4 vCPUs (AMD EPYC).", "r²SCAN+U+rVV10 single point with band energies, 2 runs (11 atoms, 150 k-points, spin-polarised): 31 s (bands at 147 k-points) and 36 s (bands at 77 k-points) on 16 vCPUs (AMD EPYC).", "Together these used 9.4 vCPU-hours."]}}